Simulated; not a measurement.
{"formula": "CBr3F", "space_group": "Pnma", "property": "spin–orbit splittings at the band edges", "method": {"name": "r²SCAN with spin–orbit coupling", "program": "dft", "known_error": "In our tests on 11 semiconductors with no atom heavier than tellurium, r²SCAN's split-off energies were typically 5% under the measured ones (in Carrier and Wei, arXiv:cond-mat/0403409), while its gaps are usually too narrow, and its spin splittings have had only one test against measurement (Sakano et al., arXiv:1205.3005)."}, "notes": ["The bands, and so the gap, were made self-consistent with spin–orbit coupling, with no atom moved.", "The crystal has an inversion, which with time reversal keeps every level twofold, so no band's spins are split.", "Coordinates of k are in the reciprocal axes of the conventional cell.", "The remaining notes are on the crystal's structure and ground state.", "In a crystal of molecules, the gap in r²SCAN+rVV10 was typically 35 to 45% narrower than by G₀W₀ in our tests."], "structure": {"cell": {"a": 8.381, "b": 9.61, "c": 6.27}, "sites": [["C", "4c", 0.065, 0.25, 0.1058], ["Br", "4c", 0.2094, 0.25, 0.8631], ["Br", "8d", 0.0946, 0.0831, 0.2756], ["F", "4c", 0.4156, 0.25, 0.4695]], "relaxed_in": "r²SCAN+rVV10", "starting_structure": "a calculated one from the Materials Project"}, "values": {"r²SCAN_gap_without_the_coupling_eV": 3.59, "r²SCAN_gap_with_the_coupling_eV": 3.56, "valence_top_at": "near k = (0, 0, 0.17)", "conduction_bottom_at": "Γ", "valence_spin_splitting_meV": 0, "valence_spin_splitting_coefficient_α_eV_Å": 0, "conduction_spin_splitting_meV": 0, "conduction_spin_splitting_coefficient_α_eV_Å": 0}, "ground_state": {"method": "r²SCAN+rVV10", "program": "dft", "energy_above_hull_meV_per_atom": 198, "magnetic_order": "none"}, "notes_on_the_results": {"notes": ["Without the coupling, neither edge is a threefold level that lies clear of the other bands, so no split-off energy is given."]}, "run_times": {"this_property": ["r²SCAN single point, 2 runs (20 atoms): 13 s (24 k-points) and 23 s (72 k-points) on 4 vCPUs (Intel Xeon).", "r²SCAN single point with band energies, 2 runs (20 atoms, 24 k-points): 10 s (bands at 32 k-points) and 13 s (bands at 57 k-points) on 16 vCPUs (Intel Xeon).", "r²SCAN+SOC single point with band energies (20 atoms, 24 k-points, with a search for the band edges over many further k-points): 26 s on 16 vCPUs (Intel Xeon).", "Together these used 15 vCPU-minutes."]}}